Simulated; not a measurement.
{"formula": "CoIr6Pt", "space_group": "C2/m", "property": "Mössbauer parameters", "of": {"nucleus": "193Ir"}, "method": {"name": "r²SCAN", "program": "dft", "known_error": "These runs use the DFT code's usual PAW data, as the ground state did."}, "notes": ["The hyperfine field rests on the calculated magnetic order, leaves out its orbital and dipolar parts, which can be as large, and isn't given as a value. It has hardly been tested at this nucleus, and may be several times off.", "Spin–orbit coupling is left out, which can move the gradients at and beside Ir and Pt. In our tests it moved some heavy elements' by next to nothing, and Bi's in Bi₂Se₃ by over half.", "The gradients are those of the magnetic state, whose order, uneven filling of the orbitals or slight distortion can give a site a gradient or an asymmetry that the structure's symmetry forbids.", "The remaining notes are on the crystal's structure and ground state.", "r²SCAN puts the magnetic metals Cr, Fe and Co too low in energy beside many of their compounds, so one that has been made can seem unstable, most of all where that element is among its competing phases.", "r²SCAN can give a metal moments that are too large, or that the real one lacks, and can choose the wrong order."], "structure": {"cell": {"a": 8.542, "b": 3.827, "c": 7.655, "beta": 116.54}, "sites": [["Co", "2a", 0, 0, 0], ["Ir", "4i", 0.245, 0, 0.3668], ["Ir", "4i", 0.2539, 0, 0.8814], ["Ir", "4i", 0.4999, 0, 0.2457], ["Pt", "2c", 0, 0, 0.5]], "relaxed_in": "r²SCAN", "starting_structure": "a calculated one from the Alexandria database"}, "values": {"sites": {"Ir1": {"isomer_shift_mm_per_s": -0.03, "quadrupole_splitting_mm_per_s": 0.26, "Vzz_1e21_V_per_m2": 1.7, "asymmetry": 0.12, "Vzz_axis": "at 55° to its shortest bond (to Co)", "contact_hyperfine_field_T": null}, "Ir2": {"isomer_shift_mm_per_s": 0.24, "quadrupole_splitting_mm_per_s": 0.83, "Vzz_1e21_V_per_m2": 5.25, "asymmetry": 0.34, "Vzz_axis": "at 43° to its shortest bond (to Ir)", "contact_hyperfine_field_T": null}, "Ir3": {"isomer_shift_mm_per_s": 0.11, "quadrupole_splitting_mm_per_s": -0.56, "Vzz_1e21_V_per_m2": -3.63, "asymmetry": 0.17, "Vzz_axis": "at 52° to its shortest bond (to Ir)", "contact_hyperfine_field_T": null}}, "mean_isomer_shift_mm_per_s": 0.11}, "ground_state": {"method": "r²SCAN", "program": "dft", "energy_above_hull_meV_per_atom": 69, "magnetic_order": "ferromagnetic"}, "notes_on_the_results": {"notes": ["The parameters are for atoms at rest. Velocities are for the γ ray of 73 keV. The splitting has the sign of eQVzz, for the ground level's tabulated quadrupole moment Q of +751 mb (Stone, IAEA, INDC(NDS)-0833, 2021). A site's number counts its element's sites in the structure's order.", "At Ir1 the calculation gives a contact hyperfine field of −13.9 T, counted as positive along the crystal's net spin moment.", "At Ir2 the calculation gives a contact hyperfine field of −19.8 T, counted as positive along the crystal's net spin moment.", "At Ir3 the calculation gives a contact hyperfine field of −35.5 T, counted as positive along the crystal's net spin moment.", "By Löwdin's projections in the DFT code, Ir1's d orbitals hold 7.92 electrons, and dxy + dx²−y² − (dxz + dyz)/2 − dz² is +0.01, with z along the axis of Vzz; Ir2's d orbitals hold 7.90 electrons, and dxy + dx²−y² − (dxz + dyz)/2 − dz² is −0.02, with z along the axis of Vzz; Ir3's d orbitals hold 7.87 electrons, and dxy + dx²−y² − (dxz + dyz)/2 − dz² is +0.06, with z along the axis of Vzz. These counts move charge from anions to cations, so they compare only between sites with like neighbours, and to about 0.03 electron. A positive imbalance makes Vzz more positive, but uneven p orbitals, which aren't counted, often outweigh it.", "The isomer shift is against Ir metal, from the density at the nucleus by a straight line that is fitted to the measured shifts of 7 sites. So few sites make the known error itself unsure, and five of them are complex ions, which we calculated in salts of our own choice."]}, "run_times": {"this_property": ["r²SCAN single point with electric field gradients (8 atoms, 3,872 k-points, spin-polarised): 5.9 min on 16 vCPUs (Intel Xeon).", "r²SCAN single point with electric field gradients on a coarser k-mesh as a check (8 atoms, 1,944 k-points, spin-polarised): 3.6 min on 16 vCPUs (Intel Xeon).", "r²SCAN single point (8 atoms, 864 k-points, spin-polarised): 66 s on 16 vCPUs (AMD EPYC).", "Together these used 2.8 vCPU-hours."]}}